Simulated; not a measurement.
{"formula": "TmAcWO6", "space_group": "P312", "property": "point defect", "of": {"defect": "interstitial H"}, "method": {"name": "r²SCAN supercell at one k-point, searched from several starting structures in PBEsol, corrected for its size, and set against HSE06's band edges", "program": "VASP 6.6.1, with our DFT code for the band edges and the permittivity, and pydefect 0.10.1 for the correction", "known_error": "This sort of defect wasn't checked systematically, but donors' levels deeper than 0.1 eV were 0.4 eV from measured ones on average, and anion vacancies' 0.6 eV; formation energies were 0.5 eV off for Schottky and Frenkel pairs, nearly all in halides, and a like calculation of neutral oxygen vacancies was 0.8 eV off."}, "notes": ["Charges from +1 to −1 were calculated, in a supercell of 54 atoms whose images lie 9.5 Å apart. There, at one mean-value k-point, away from Γ, VASP relaxed ten defect structures with PBEsol, and then, with r²SCAN, the best at each charge that the defect held. A relaxation stops, often at its first step in the second functional, once it is predicted to gain under 4 meV more in the first or 8 meV in the second, and that gain is counted. One that runs out of steps may have up to 50 meV left. The size correction (after Kumagai and Oba) uses a static permittivity of 22 to 23 by axis.", "Only its likeliest places were calculated, so a lower one may have been missed. Only the nearest neighbours are listed, so longer bonds may be left out. In such a compound of W, HSE06's gap may be too wide as well as too narrow, and the levels' depths err with it. The edges' error also passes into the formation energies of charged states, and of those with a shallow or localised carrier.", "The remaining notes are on the crystal's structure and ground state.", "Tm is calculated as trivalent, with its 4f electrons held in the core, so their moment and levels are left out. Its PAW file is pslibrary's, regenerated with an added f projector that was set by agreement with VASP.", "Tm's empty 4f level may really lie below the conduction band, and narrow the gap.", "The gap in r²SCAN is usually too narrow, unless a real 4f level lies inside it.", "With spin–orbit coupling a gap in r²SCAN is usually too narrow, so it needn't be nearer the real one than the gap without.", "The ground state's values with spin–orbit coupling are our DFT code's without it, plus the changes that VASP finds in r²SCAN, since our DFT code can't add it with our PAW files that hold 4f electrons in the core."], "caution": "Some of these results are doubtful; see the notes after them.", "structure": {"cell": {"a": 5.498, "c": 5.224}, "sites": [["Tm", "1a", 0, 0, 0], ["Ac", "1d", "1/3", "2/3", 0.5], ["W", "1e", "2/3", "1/3", 0], ["O", "6l", 0.3692, 0.0546, 0.7906]], "relaxed_in": "r²SCAN", "starting_structure": "a calculated one from the Alexandria database"}, "values": {"host_band_gap_eV": 4.68, "stable_charges": [1, 0, -1], "transition_levels": [{"charges": "+1/0", "above_valence_band_eV": 3.58, "below_conduction_band_eV": 1.1, "kind": "electron localised at the defect"}, {"charges": "0/-1", "above_valence_band_eV": null, "below_conduction_band_eV": null}], "formation_energy_with_fermi_level_at_valence_band_top_eV": {"+1": -2.58, "0": 1.0, "-1": 5.35}, "formation_energy_with_fermi_level_in_mid_gap_eV": -0.24, "growth_for_these_energies": {"favours_the_defect": "most", "chemical_potentials_from_elements_at_0_K_eV": {"H": -0.71}, "in_equilibrium_with": ["H₂ gas at 1000 K and 1 bar"]}, "unpaired_electrons": {"+1": 0, "0": 1, "-1": 0}, "capture_of_a_carrier": {"charge_before": 0, "captures": "hole", "zero_phonon_line_eV": 3.58, "relaxation_energy_eV": 1.05, "mean_phonon_energy_meV": 75, "huang_rhys_factor": 14.0, "classical_barrier_to_nonradiative_capture_eV": 1.53, "emission_peak_if_radiative_eV": 2.53, "emission_width_at_300_K_eV": 0.7}}, "ground_state": {"method": "r²SCAN", "program": "our DFT code", "energy_above_hull_meV_per_atom": 65, "magnetic_order_without_4f_moments": "none"}, "notes_on_the_results": {"notes": ["Aligned by the mean electrostatic potential, HSE06's valence-band top lies 0.70 eV below r²SCAN's, and its conduction-band bottom 0.42 eV above r²SCAN's, whose gap is 3.56 eV with the supercell's settings. These values leave out spin–orbit coupling, which narrows the ground state's gap by 0.13 eV. The 4f electrons of Tm are held in the core, so any band edge, level or trapping that they would bring is left out. Unless it is said below, a deep level stays put while those edges move, so its depth changes by that edge's shift.", "At the level (+1/0) the electron is localised on a single W (one with 6 O neighbours). Its energy is taken from the orbital that it fills, in the distorted cell with that orbital empty, since r²SCAN would spread it out, and moves with the conduction-band bottom from r²SCAN to HSE06. The level (0/−1) isn't settled, since if the localised electron comes out too deep, it comes out too near the conduction band. The crossing (+1/−1) doesn't depend on that, and lies 3.96 eV above the valence-band top.", "At a charge of +1, it has 1 O at 1.00 Å. At a charge of −1, it has 2 Tm at 2.28 Å and 6 O at 2.63 Å. At a charge of 0 the defect has the localised electron. 70% of its orbital is on one W, with 21% in all on three O nearby. The W's 6 bonds to O, of 1.84 to 2.22 Å, lengthen by between 0.00 and 0.11 Å.", "At a charge of 0 the defect can capture a hole from the valence-band top, which frees 3.58 eV. The atoms then move, by 2.9 amu^½ Å in mass-weighted distance, and give 1.05 eV to phonons, so the emission peaks at 2.53 eV. Of that relaxation, 0.36 eV is the correction for the cell's size, mostly for the ions' polarisation beyond it. The motion and its forces are only those within the cell. By the forces that set off that motion, the phonons' mean energy is 75 meV, and so the Huang–Rhys factor is 14. That makes the band 0.66 eV wide at half its height in the cold, and 0.70 eV at 300 K. The two states' parabolas cross 1.5 eV up, which is the classical barrier to capture without light. Any error in HSE06's gap passes into these energies. Stiff modes rule the phonons' mean energy, so the Huang–Rhys factor is a lower bound. The hole is taken from its band's edge, though by this method it first traps itself in this crystal, by 0.78 eV, which would lower the zero-phonon line by as much. In our tests in GaN, this method's emission peaks were 0.15 to 0.9 eV too low.", "By this method an electron also traps itself in the perfect crystal, by 0.66 eV, so no more than the rest of its depth binds it to the defect.", "These numbers aren't settled, and are only for information. Counted from the valence-band top, the runs put the level (0/−1) at 4.35 eV.", "H₂ is taken as no richer than at 1000 K and 1 bar, and all else is at 0 K. Steam and hydrogen's other gaseous compounds are counted only as solids at 0 K, so in a crystal that hydrogen reduces easily the true formation energy is higher. With the Fermi level less than 2.58 eV above the valence-band top its energy is below zero, so it would form until it had pushed the Fermi level back.", "The remaining notes are on the crystal's structure and ground state.", "The ground state's band edges weren't searched for again with spin–orbit coupling, so its gap with that may be too wide."]}, "run_times": {"this_property": ["Our DFT code, r²SCAN single point (9 atoms, 81 k-points): 8 s on 4 vCPUs (Intel Xeon).", "Our DFT code, HSE06 single point with band energies (9 atoms, 4×4×4 k-mesh, bands at 1 k-point): 1.9 min on 16 vCPUs (Intel Xeon).", "Our DFT code, r²SCAN single point with band energies (9 atoms, 150 k-points, bands at 4 k-points): 15 s on 4 vCPUs (Intel Xeon).", "Our DFT code, r²SCAN DFPT Γ-point phonons, permittivity and Born charges with their ground state (9 atoms, 81 k-points, 160-point k-mesh for the field's response in a reduced basis, 432-point k-mesh for the sum of the electric susceptibility): 3.6 min on 16 vCPUs (Intel Xeon).", "pydefect, finite-size charge corrections, 15 runs: 2 to 4 s each on 4 vCPUs (AMD EPYC), summing to 45 s.", "Its runs, timed or not, include those on the perfect crystal, and any on an element, but not those behind its hull of competing phases."]}}